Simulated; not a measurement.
{"formula": "CaLa2ZrO6", "space_group": "R-3", "property": "effective masses", "method": {"name": "r²SCAN without spin–orbit coupling or phonons, as the bare bands' conductivity masses, averaged over each edge's carriers at 300 K", "program": "The DFT code and BoltzTraP2 26.3.1"}, "notes": ["A carrier's mass is the harmonic mean over directions.", "The distance to the next band is the least at one k-point, among the states within 0.1 eV of the edge.", "Coordinates of k are in the reciprocal axes of the conventional cell.", "The remaining notes are on the crystal's structure and ground state.", "The gap in r²SCAN is typically 20 to 30% too narrow, by our tests."], "caution": "Some of these results are doubtful; see the notes after them.", "structure": {"cell": {"a": 5.985, "c": 14.381}, "sites": [["Ca", "3a", 0, 0, 0], ["La", "6c", 0, 0, 0.2661], ["Zr", "3b", 0, 0, 0.5], ["O", "18f", 0.04, 0.2999, 0.5868]], "relaxed_in": "r²SCAN", "starting_structure": "a calculated one from the Alexandria database"}, "values": {"electron_mass_mₑ": 8.4, "electron_masses_by_direction_mₑ": {"in the ab plane": 9.6, "along c": 6.7}, "electron_density_of_states_mass_mₑ": 17, "effective_density_of_conduction_states_at_300_K_per_cm3": 1.8e+21, "conduction_bottom_at": "zone-boundary point k = (0.5, 0, 0.5)", "distance_to_the_next_conduction_band_eV": 0.2, "hole_mass_mₑ": 2.1, "hole_masses_by_direction_mₑ": {"in the ab plane": 1.9, "along c": 2.9}, "hole_density_of_states_mass_mₑ": 5.1, "effective_density_of_valence_states_at_300_K_per_cm3": 2.9e+20, "valence_top_at": "zone-boundary point k = (0.5, 0, 0.5)", "distance_to_the_next_valence_band_eV": 0.13}, "ground_state": {"method": "r²SCAN", "program": "dft", "energy_above_hull_meV_per_atom": 39, "magnetic_order": "none"}, "notes_on_the_results": {"notes": ["HSE06 puts the conduction bottom at Γ, so the electrons' masses may differ from these."], "on_the_method": {"known_error": "We have no test on bands as narrow as its electrons', whose masses depend strongly on the functional, and whose real carriers often hop as small polarons, while in our tests the holes' masses of nine semiconductors were 13% off HSE06's."}}, "run_times": {"this_property": ["r²SCAN single point with band energies (10 atoms, 4×4×4 k-mesh, bands at 60 k-points): 11 s on 4 vCPUs (AMD EPYC).", "r²SCAN single point with band energies, 4 runs (10 atoms, 4×4×4 k-mesh): from 12 s (bands at 269 k-points) to 17 s (bands at 320 k-points) on 16 vCPUs (AMD EPYC), summing to 55 s.", "BoltzTraP2, band interpolation and Boltzmann transport (10 atoms, 8 bands, 579 irreducible k-points): 9 s on 4 vCPUs (AMD EPYC).", "Together these used 16 vCPU-minutes."]}}